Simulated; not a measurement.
{"formula": "AgPtScO4", "space_group": "Imma", "property": "Bader charges", "method": {"name": "r²SCAN, with Bader's analysis of the density", "program": "our DFT code", "known_error": "In our tests on over 100 crystals, our DFT code's and VASP's mean charges of an element differed by 0.01 e in the median, and by about 0.3 e at most, in perchlorates, where our DFT code's match a calculation with all the electrons."}, "notes": ["Sites are numbered by element in the order of the structure's list, and are given only where an element's atoms differ by 0.05 e or more.", "A Bader charge is not an oxidation state: in a salt it's usually smaller, and in an alloy it also counts how the atoms share the space.", "Our own script averages the atoms' charges, and gives any maximum of the density on a bond between two like atoms of a non-metal or metalloid to those atoms.", "The values leave out spin–orbit coupling.", "The remaining notes are on the crystal's structure and ground state.", "r²SCAN puts Cu's and Ag's filled d levels too high, so such a compound's gap is typically 0.8 to 1.5 eV too narrow, and can close."], "structure": {"cell": {"a": 6.351, "b": 6.472, "c": 8.838}, "sites": [["Ag", "4e", 0, 0.25, 0.6264], ["Pt", "4c", 0.25, 0.25, 0.25], ["Sc", "4a", 0, 0, 0], ["O", "8h", 0, 0.0513, 0.2405], ["O", "8i", 0.2114, 0.25, 0.0199]], "relaxed_in": "r²SCAN", "starting_structure": "a calculated one from the Alexandria database"}, "values": {"mean_charges_e": {"Ag": 0.69, "Pt": 1.53, "Sc": 2.11, "O": -1.08}, "charges_of_unlike_sites_e": {"O1": -1.0, "O2": -1.17}, "mean_basin_volumes_Å3": {"Ag": 20.2, "Pt": 13.4, "Sc": 8.6, "O": 12.1}}, "ground_state": {"method": "r²SCAN", "program": "our DFT code", "energy_above_hull_meV_per_atom": 91, "magnetic_order": "none"}, "run_times": {"this_property": ["Our DFT code, r²SCAN single point with Bader charges (14 atoms, 192 k-points): 20 s on 4 vCPUs (AMD EPYC)."]}}